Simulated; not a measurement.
{"series": "Ir(Me-amd)(CO)* → Ir(Me-amd)* + CO* (Me-amd is N,N'-dimethylacetamidinate, C4H9N2), on the clean faces of conductors", "what_changes": "the face", "about": "These values are gathered from the members' own records, and the series may have further members that aren't given here. A pair of members is compared in the methods that have both. The methods disagree on it if two put it in opposite orders, each by more than any stated margin, and it's otherwise too close to tell if one is within that margin. Signs are counted likewise. A percentage is null where the mean size is within the margin. Agreement between methods doesn't show that they're right.", "quantities": [{"quantity": "the reaction's energy, in eV", "methods_and_checks": ["Plane-wave PAW DFT. rev-vdW-DF2 made the structures and vibrations, from starts that learned potentials proposed, and r²SCAN+rVV10, optB88-vdW and RPBE are single points on those structures. optB88-vdW is close kin to rev-vdW-DF2, so their agreement shows little, and RPBE has no dispersion, so it binds large fragments too weakly. A star marks what is adsorbed. Each fragment is alone in its cell on a clean face, where a film that grows is crowded and rough. Energies are electronic, with no zero-point energy unless they say so. Against 9 binding energies of H, O and small molecules on Ru, Rh and Ir, derived from measurements, the mean absolute error was 0.33 eV (29% of the mean size) in rev-vdW-DF2, 0.49 (43%) in r²SCAN+rVV10, 0.33 (29%) in optB88-vdW and 0.29 (25%) in RPBE. In rev-vdW-DF2, all of them were too strong. RPBE's error is mostly that of NH₃ and two alkanes, which it binds too weakly or not at all. In rev-vdW-DF2, 7 differences between them of over 0.2 eV (0.61 on average) were 25% off, and 100% had the right sign. So rev-vdW-DF2 missed our pass mark (0.2 eV and 25%, with differences under 50% off and 85% right in sign). Trends between faces are barely tested. No measured case had a halogen, a precursor or a large ligand, or was on Mo or a compound. In all 26 whole reactions that were checked against tabulated enthalpies (of metal halides, carbonyls and RuO₄), all four methods put the way from the gaseous precursor to the film too far uphill, by a mean 1.6 to 1.9 eV a molecule (47% to 57% of the mean size). Their spread doesn't show this error, and how it's shared among the steps is unknown."], "members": [{"member": "Ir(111)", "rev-vdW-DF2": 0.04, "r²SCAN+rVV10": 0.1, "optB88-vdW": 0.02, "RPBE": -0.7}, {"member": "IrAl(110)", "rev-vdW-DF2": 0.47, "r²SCAN+rVV10": 0.56, "optB88-vdW": 0.44, "RPBE": -0.18}, {"member": "IrSi(011)", "rev-vdW-DF2": 0.57, "r²SCAN+rVV10": 0.63, "optB88-vdW": 0.58, "RPBE": 0.6}], "agreement": {"margin": 0.05, "all methods but RPBE": {"on_each_member's_sign": {"agree": 2, "disagree": 0, "too_close_to_tell": 1}, "on_each_pair's_order": {"agree": 3, "disagree": 0}}, "all methods": {"on_each_member's_sign": {"agree": 1, "disagree": 2}, "on_each_pair's_order": {"agree": 3, "disagree": 0}}, "r²SCAN+rVV10 against rev-vdW-DF2": {"on_each_member's_sign": {"agree": 2, "disagree": 0, "too_close_to_tell": 1}, "on_each_pair's_order": {"agree": 3, "disagree": 0}, "mean_difference": 0.07, "mean_absolute_difference_as_percent_of_the_mean_size": 19.4, "mean_absolute_difference_in_changes_between_members_as_percent_of_their_mean_size": 5.7}, "optB88-vdW against rev-vdW-DF2": {"on_each_member's_sign": {"agree": 2, "disagree": 0, "too_close_to_tell": 1}, "on_each_pair's_order": {"agree": 3, "disagree": 0}, "mean_difference": -0.0133, "mean_absolute_difference_as_percent_of_the_mean_size": 5.6, "mean_absolute_difference_in_changes_between_members_as_percent_of_their_mean_size": 7.5}, "RPBE against rev-vdW-DF2": {"on_each_member's_sign": {"agree": 1, "disagree": 1, "too_close_to_tell": 1}, "on_each_pair's_order": {"agree": 3, "disagree": 0}, "mean_difference": -0.453, "mean_absolute_difference_as_percent_of_the_mean_size": 131.5, "mean_absolute_difference_in_changes_between_members_as_percent_of_their_mean_size": 145.3}}}, {"quantity": "the barrier, as the rise from the reactants to the highest of them, the top and the products, in eV", "methods_and_checks": ["Plane-wave PAW DFT. rev-vdW-DF2 made the structures and vibrations, from starts that learned potentials proposed, and r²SCAN+rVV10, optB88-vdW and RPBE are single points on those structures. optB88-vdW is close kin to rev-vdW-DF2, so their agreement shows little, and RPBE has no dispersion, so it binds large fragments too weakly. A star marks what is adsorbed. Each fragment is alone in its cell on a clean face, where a film that grows is crowded and rough. Energies are electronic, with no zero-point energy unless they say so. Against 15 barriers of small molecules on Ru, Rh, Ir and NiAl, derived from measurements (three are those of functionals that match molecular beams, one of them RPBE), the mean absolute error was 0.41 eV (46% of the mean size) in rev-vdW-DF2, 0.50 (55%) in r²SCAN+rVV10, 0.35 (39%) in optB88-vdW and 0.16 (18%) in RPBE. On average rev-vdW-DF2 put the 7 from the gas 0.56 eV (77%) too low, the 5 splittings on the surface 0.29 eV (31%) too low and the 3 recombinations 0.28 eV (22%) too high. In rev-vdW-DF2, 29 differences between them of over 0.2 eV (0.87 on average) were 58% off, and 86% had the right sign. So rev-vdW-DF2 missed our pass mark (0.2 eV and 25%, with differences under 50% off and 85% right in sign). RPBE met it. Trends between faces are barely tested. No measured case had a halogen, a precursor or a large ligand, or was on Mo or a silicide. In all 26 whole reactions that were checked against tabulated enthalpies (of metal halides, carbonyls and RuO₄), all four methods put the way from the gaseous precursor to the film too far uphill, by a mean 1.6 to 1.9 eV a molecule (47% to 57% of the mean size). Their spread doesn't show this error, and how it's shared among the steps is unknown."], "members": [{"member": "Ir(111)", "rev-vdW-DF2": 0.57, "r²SCAN+rVV10": 0.67, "optB88-vdW": 0.54, "RPBE": 0.0}, {"member": "IrAl(110)", "rev-vdW-DF2": 1.12, "r²SCAN+rVV10": 1.13, "optB88-vdW": 1.18, "RPBE": 1.25}, {"member": "IrSi(011)", "rev-vdW-DF2": 1.25, "r²SCAN+rVV10": 1.47, "optB88-vdW": 1.2, "RPBE": 1.25}], "agreement": {"margin": 0.05, "all methods but RPBE": {"on_each_member's_sign": {"agree": 3, "disagree": 0}, "on_each_pair's_order": {"agree": 2, "disagree": 0, "too_close_to_tell": 1}}, "all methods": {"on_each_member's_sign": {"agree": 2, "disagree": 0, "too_close_to_tell": 1}, "on_each_pair's_order": {"agree": 2, "disagree": 0, "too_close_to_tell": 1}}, "r²SCAN+rVV10 against rev-vdW-DF2": {"on_each_member's_sign": {"agree": 3, "disagree": 0}, "on_each_pair's_order": {"agree": 3, "disagree": 0}, "mean_difference": 0.11, "mean_absolute_difference_as_percent_of_the_mean_size": 11.2, "mean_absolute_difference_in_changes_between_members_as_percent_of_their_mean_size": 30.9}, "optB88-vdW against rev-vdW-DF2": {"on_each_member's_sign": {"agree": 3, "disagree": 0}, "on_each_pair's_order": {"agree": 2, "disagree": 0, "too_close_to_tell": 1}, "mean_difference": -0.00667, "mean_absolute_difference_as_percent_of_the_mean_size": 4.8, "mean_absolute_difference_in_changes_between_members_as_percent_of_their_mean_size": 16.2}, "RPBE against rev-vdW-DF2": {"on_each_member's_sign": {"agree": 2, "disagree": 0, "too_close_to_tell": 1}, "on_each_pair's_order": {"agree": 2, "disagree": 0, "too_close_to_tell": 1}, "mean_difference": -0.147, "mean_absolute_difference_as_percent_of_the_mean_size": 23.8, "mean_absolute_difference_in_changes_between_members_as_percent_of_their_mean_size": 102.9}}}]}